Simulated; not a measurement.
{"property": "how strain changes a hop's barrier", "host": "hcp Ti", "formula": "Ti", "defect": "Al on a site of Ti paired with a vacancy of Ti", "symbol": "Al_Ti–v_Ti", "method": "Plane-wave PAW DFT in our DFT code, in a supercell of 96 sites with 4×4×3 k-points, Methfessel–Paxton smearing of 0.2 eV and the defect's own symmetry, at 0 K and without vibrations, dispersion or spin–orbit coupling. The starts are the lowest form and the highest saddle of the lowest path for long-range travel that a search with elastic bands had found in r²SCAN, without strain and with an older build. That path keeps the vacancy within 4.2 Å of the guest. PBEsol relaxed the atoms to 0.005 eV/Å without strain, and to 0.01 at each strain of the series. The saddle, to twice those forces, came from a minimum-mode search on 2×2×2 k-points that tested its curvature and order once but not its ends, and was mostly followed by relaxations across that mode and our own Newton steps along it. r²SCAN and RPBE each moved the atoms again, without strain. Each method has its own lattice and elastic constants, and its cutoff's middle is 390 eV in PBEsol, 450 eV in r²SCAN and 390 eV in RPBE. Each relaxed cell was searched for lower electronic states of that symmetry. A strained one starts from the unstrained structure and magnetic order, so another form may come lower under strain. Dipoles come from the stress less the perfect supercell's, averaged over the defect's own symmetry.", "known_error": "This kind missed its check against measurements. The main methods missed five measured migration volumes, all small and four of them in metals, by 93% of their mean size on average, and one in its sign. PBEsol came within 15% on average of ten activation volumes of diffusion in Cu, Ag, Au and Al, but those are mostly the vacancy's formation. Five interstitials' anisotropies at rest in bcc metals came within 4% on average, though four were measured only as one range. No compound or saddle's anisotropy was checked. The k-mesh suits the barrier and the migration volume, in which its error mostly cancels, but is coarse for each state's own relaxation volume and dipole. ", "definitions": "Strain and stress are positive in tension. The conventional cell's a lies along x and its b in the plane of x and y, and tensors are listed as xx, yy, zz, yz, xz and xy. The elastic dipole is minus the formation energy's slope in the strain, with the atoms' chemical potentials fixed. The relaxation volume is that energy's slope in the pressure, where 1 Å³ is 6.24 meV/GPa. It's the crystal's change of volume at a fixed number of sites. An atom's listed neighbours are only its nearest, and may leave out bonds that are over about a tenth longer. So these volumes and the series leave out the new site that a vacancy's atom may take elsewhere, which its formation volume and enthalpy would include. The barrier is the saddle's energy over the lowest form's, which needn't lie beside it, and leaves out the defect's formation. The migration dipole is the saddle's less the mean over the lowest form's orientations, and a positive migration volume means that pressure raises the barrier. Under biaxial strain the crystal is a film on the named plane with a free face, and under uniaxial stress a bar along the named direction with free sides, both by linear elasticity. Slopes are for the printed orientation under each equivalent plane or direction. The series takes at each sign the one that lowers the energy most, as if the defect could turn, and does so for the form and the saddle separately, so it gives the easiest copy of this hop, which needn't be enough for long-range travel. The barrier's slopes hold only while a strain splits the lowest form's orientations by less than kT.", "notes": ["In this host the slopes under biaxial strain or uniaxial stress may depend on the k-mesh. In three of eight repeats on a finer k-mesh in non-cubic metals, a single defect's slope under biaxial strain or uniaxial stress moved by 12 to 17%, while its volume held.", "Another form lay within 0.15 eV of the lowest, and could fall below it under strain.", "Without strain, one such path runs only within one plane, or any equivalent one, and the search found none as low that spreads further."], "host_crystal": {"space_group": "P6_3/mmc", "a_b_c_Å": {"PBEsol": [2.901, 2.901, 4.589], "r²SCAN": [2.935, 2.935, 4.637], "RPBE": [2.967, 2.967, 4.695]}, "volume_per_atom_Å3": {"PBEsol": 16.72, "r²SCAN": 17.3, "RPBE": 17.89}, "bulk_modulus_GPa": {"PBEsol": 120, "r²SCAN": 118, "RPBE": 106}, "elastic_constants_in_PBEsol_GPa": {"C11": 178, "C12": 95, "C13": 82, "C33": 201, "C44": 41, "C66": 41}}, "lowest_form": {"structure_in_PBEsol": {"point_group_within_0.04_Å": "m", "in_words": "One Al has 12 Ti at 2.80 to 2.88 Å, and lies on a site of Ti, which in the perfect crystal has 12 neighbours at a mean 2.87 Å. A site of Ti, which in the perfect crystal has 12 neighbours at a mean 2.87 Å, is empty, with 12 Ti at 2.79 to 2.95 Å from its middle.", "nearest_atoms_Å": ["Al -1.44 -0.83 -1.14", "Ti 1.43 -0.84 3.38", "Ti -0.01 1.66 3.38", "Ti -0.09 -1.70 1.15", "Ti -1.52 0.77 1.15", "Ti 2.88 1.66 -1.11", "Ti 2.87 1.66 3.39", "Ti 1.44 -0.83 -1.13", "Ti 0.00 1.66 -1.13", "Ti -0.01 -1.67 -3.42", "Ti -1.45 0.82 -3.42", "Ti -2.90 -1.67 1.13", "Ti -2.88 -1.66 -3.43", "Ti -2.92 1.64 -1.15", "Ti -0.05 -3.35 -1.15", "Ti 4.32 0.78 1.15", "Ti 2.83 3.35 1.15", "Ti -4.32 -0.82 -1.15", "Ti -2.87 -3.33 -1.15", "Ti 2.92 -1.66 1.14"]}, "elastic_dipole_eV": {"PBEsol": [-6.4, -5.8, -6.6, -0.3, -0.4, -0.5], "r²SCAN": [-6.2, -5.6, -7.3, -0.3, -0.5, -0.5], "RPBE": [-5.8, -5.3, -6.1, -0.3, -0.5, -0.4]}, "relaxation_volume_Å3": {"PBEsol": -8.4, "r²SCAN": -8.7, "RPBE": -8.7}}, "saddle": {"structure_in_PBEsol": {"point_group_within_0.04_Å": "mm2", "in_words": "One Al lies between the sites, with 4 Ti at 2.61 to 2.79 Å. A site of Ti, which in the perfect crystal has 12 neighbours at a mean 2.87 Å, is empty, with 10 Ti at 2.73 to 3.00 Å and 1 Ti at 3.22 Å from its middle. A second has the same distances. The host's other largest moves are Ti by 0.37 Å.", "nearest_atoms_Å": ["Al -0.15 -0.09 0.00", "Ti -2.41 -1.39 0.00", "Ti 2.18 -2.01 2.22", "Ti 2.18 -2.01 -2.22", "Ti -0.65 2.89 2.22", "Ti -0.65 2.89 -2.22", "Ti 0.96 0.56 2.42", "Ti 0.96 0.56 -2.42", "Ti -0.66 -2.00 2.22", "Ti -0.66 -2.00 -2.22", "Ti -2.06 0.43 2.22", "Ti -2.06 0.43 -2.22", "Ti 2.26 1.31 0.00", "Ti 3.63 -1.14 0.00", "Ti 0.83 3.72 0.00", "Ti -3.49 1.34 0.00", "Ti -0.58 -3.69 0.00", "Ti -2.13 3.78 0.00", "Ti 2.21 -3.74 0.00"]}, "elastic_dipole_eV": {"PBEsol": [-0.8, -7.9, -7.8, 0.0, 0.0, 6.1], "r²SCAN": [-0.4, -7.3, -8.6, 0.0, 0.0, 6.0], "RPBE": [-0.3, -6.6, -6.9, 0.0, 0.0, 5.4]}, "relaxation_volume_Å3": {"PBEsol": -7.3, "r²SCAN": -7.5, "RPBE": -7.0}}, "hop": {"largest_moves_between_its_ends": "Al by (-1.5, 2.5, 0.0) Å", "barrier_eV": {"PBEsol": 0.86, "r²SCAN": 0.98, "RPBE": 0.87}, "migration_dipole_eV": {"PBEsol": [5.2, -1.8, -1.2, 0.0, 0.0, 6.1], "r²SCAN": [5.6, -1.4, -1.3, 0.0, 0.0, 6.0], "RPBE": [5.2, -1.1, -0.8, 0.0, 0.0, 5.4]}, "migration_volume_Å3": {"PBEsol": 1.1, "r²SCAN": 1.2, "RPBE": 1.7}, "slopes_of_the_barrier": {"meV_per_%_of_biaxial_strain": {"(0 0 1)": {"PBEsol": -44, "r²SCAN": -52, "RPBE": -48}}, "meV_per_%_of_strain_under_uniaxial_stress": {"[1 0 0], [1 1 0]": {"PBEsol": -63, "r²SCAN": -64, "RPBE": -58}, "[0 1 0]": {"PBEsol": 88, "r²SCAN": 79, "RPBE": 73}}}, "classical_rates_with_an_assumed_prefactor_of_1e13_per_s": {"at_400_°C": {"log10_of_hops_per_s": {"PBEsol": 6.5, "r²SCAN": 5.7, "RPBE": 6.5}, "factor_at_1_GPa_of_pressure": {"PBEsol": 0.89, "r²SCAN": 0.87, "RPBE": 0.83}, "range_of_the_methods_in_decades": 0.9}}}, "agreement_of_the_methods": "Each of the defect's volumes and slopes has 3 methods. Of the 6 that aren't close to zero, they agree on every sign, and their range is a median 12% of the largest size. With PBEsol in VASP at 600 eV, on the same lattice, elastic constants and k-points, the migration volume is 1.1 Å³ against 1.1, which differs by 0% of the host's volume per atom. Its dipole's components change by up to 0.0 eV and its principal values by 0.0, of at most 8.7.", "series_in_PBEsol": {"hydrostatic_pressure": {"volume_change_%": [-1.5, 0.0, 1.5], "pressure_GPa": [1.85, 0.0, -1.74], "lowest_form": {"mean_distance_from_Al_to_its_12_nearest_Ti_Å": [2.832, 2.847, 2.862], "mean_distance_from_an_empty_site_of_Ti_to_its_neighbours_Å": [2.834, 2.854, 2.875]}, "saddle": {"mean_distance_from_Al_to_its_4_nearest_Ti_Å": [2.708, 2.721, 2.734], "mean_distance_from_an_empty_site_of_Ti_to_its_neighbours_less_any_that_has_left_its_site_Å": [2.864, 2.882, 2.9]}, "barrier_eV": [0.873, 0.862, 0.849]}, "biaxial_strain_on_(0 0 1)": {"strain_%": [-2.0, -1.0, 0.0, 1.0, 2.0], "stress_GPa": [-4.26, -2.1, 0.0, 2.02, 3.93], "volume_change_per_unit_strain": 1.18, "lowest_form": {"mean_distance_from_Al_to_its_12_nearest_Ti_Å": [2.826, 2.837, 2.847, 2.856, 2.863], "mean_distance_from_an_empty_site_of_Ti_to_its_neighbours_Å": [2.831, 2.843, 2.854, 2.865, 2.876]}, "saddle": {"mean_distance_from_Al_to_its_4_nearest_Ti_Å": [2.701, 2.71, 2.721, 2.733, 2.748], "mean_distance_from_an_empty_site_of_Ti_to_its_neighbours_less_any_that_has_left_its_site_Å": [2.863, 2.873, 2.882, 2.891, 2.898]}, "barrier_eV": [0.931, 0.901, 0.862, 0.812, 0.747]}, "uniaxial_stress_along_[1 0 0]_unless_another_is_named": {"strain_%": [-1.0, 0.0, 1.0], "stress_GPa": [-1.24, 0.0, 1.11], "volume_change_per_unit_strain": 0.34, "lowest_form": {"direction": ["[1 0 0]", null, "[0 1 0]"], "mean_distance_from_Al_to_its_12_nearest_Ti_Å": [2.845, 2.847, 2.85], "mean_distance_from_an_empty_site_of_Ti_to_its_neighbours_Å": [2.851, 2.854, 2.857]}, "saddle": {"direction": ["[0 1 0]", null, "[1 0 0]"], "mean_distance_from_Al_to_its_4_nearest_Ti_Å": [2.732, 2.721, 2.732], "mean_distance_from_an_empty_site_of_Ti_to_its_neighbours_less_any_that_has_left_its_site_Å": [2.882, 2.882, 2.886]}, "barrier_eV": [0.777, 0.862, 0.804]}}, "run_times": ["PBEsol relaxation and search for lower states of the perfect supercell, in our DFT code (96 atoms): 50 s on 32 vCPUs (AMD EPYC).", "PBEsol relaxation and search for lower states, in our DFT code (95 atoms): 1,294 s on 32 vCPUs (Intel Xeon).", "PBEsol relaxations and searches for lower states under strain of the perfect supercell, in our DFT code, 4 runs (96 atoms): 106 to 193 s each on 32 vCPUs (AMD EPYC).", "PBEsol relaxations and searches for lower states under strain, in our DFT code, 3 runs (95 atoms): 898 to 4,835 s each on 32 vCPUs (Intel Xeon).", "PBEsol saddle search, in our DFT code (95 atoms): 599 s on 32 vCPUs (Intel Xeon).", "PBEsol saddle search and search for lower states, in our DFT code (95 atoms): 358 s on 32 vCPUs (Intel Xeon).", "PBEsol saddle searches and searches for lower states under strain, in our DFT code, 3 runs (95 atoms): 607 to 1,954 s each on 32 vCPUs (Intel Xeon).", "r²SCAN relaxation and search for lower states of the perfect supercell, in our DFT code (96 atoms): 77 s on 32 vCPUs (AMD EPYC).", "r²SCAN relaxation and search for lower states, in our DFT code (95 atoms): 1,022 s on 32 vCPUs (Intel Xeon).", "r²SCAN saddle search and search for lower states, in our DFT code (95 atoms): 1,638 s on 32 vCPUs (Intel Xeon).", "RPBE relaxation and search for lower states of the perfect supercell, in our DFT code (96 atoms): 51 s on 32 vCPUs (AMD EPYC).", "RPBE relaxation and search for lower states, in our DFT code (95 atoms): 685 s on 32 vCPUs (Intel Xeon).", "RPBE saddle search and search for lower states, in our DFT code (95 atoms): 874 s on 32 vCPUs (Intel Xeon)."]}